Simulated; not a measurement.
{"property": "core-level binding energies and their shifts (XPS)", "surface": "amorphous HfO₂ with 6.7 OH per nm²", "species": "Zr(NMe2)4 (tetrakis(dimethylamido)zirconium), after a reaction on the surface. It has become C8H25N4Zr (with H from the slab, bonded to the surface's Hf and O). Within the slab 1 O–H bond opened.", "structure_from": "r²SCAN+rVV10 in our DFT code relaxed it, after a search with a learned potential. That search was for the whole adsorbate and met this product on the way, so other products may lie lower, and the barrier to it wasn't calculated. In that functional it lies at -2.98 eV from the clean slab and the free adsorbate.", "series": ["Core levels of the products of the adsorption of compounds of Zr on amorphous HfO₂ with 6.7 OH per nm², changing the ligands", "Core levels of the products of the adsorption of the compounds M(NMe2)4 on amorphous HfO₂ with 6.7 OH per nm², changing the central atom M", "Core levels of the products of the adsorption of Zr(NMe2)4 on hydroxylated amorphous oxides, changing the oxide", "Core levels of the products of the adsorption of Zr(NMe2)4 on hydroxylated HfO₂, changing its form and face"], "slab": "The slab was cut from a glass that the learned potential PET-MAD-S 1.6 quenched from the melt, and that r²SCAN+rVV10 relaxed to zero stress. Its lower part is held, and carries three split water molecules. That potential placed the water, and annealed the slab, and r²SCAN+rVV10 then chose among several forms. Here its cell has 63 O, 28 Hf, 38 H, Zr, 8 C and 4 N in all, on 1.19 nm², which makes 0.84 of the added species per nm². This is one patch of 1.2 nm² of one glass, whose sites differ from each other and from other patches'.", "definition": "A binding energy is the energy that takes one electron out of that atom's core shell, with the other electrons relaxed and the nuclei held, as in the main line of an X-ray photoelectron spectrum (XPS). It counts from the clean face's vacuum level, with the substrate's own lines held where they are on the clean face, as spectra are aligned in practice. A measured spectrum counts from the sample's Fermi level, and so lies several eV lower, so it's the distances between the lines here, the substrate's included, that compare with one. A shift is this line less the other, so that a positive one is a higher binding energy. Its initial-state part is the change in the depth of the shell's Kohn–Sham level without a hole, and its final-state part is the rest, which is negative where the hole is better screened. Satellites, multiplets and vibrations are left out.", "method": "Plane-wave PAW DFT in VASP 6.6.1, in r²SCAN, HSE06 and PBEsol, all on that one structure, with a cutoff of 450 eV, real-space projectors, Gaussian smearing of 0.05 eV, the Γ point, and the Coulomb kernel cut off across the vacuum. The PAW files are O, Hf_sv_GW, H, Zr_sv, C and N_GW. Each energy is the difference of two self-consistent total energies, with and without the hole (ΔSCF). The hole is spherical and has no spin, and the rest of the core is frozen. The runs have no spin. The electron leaves the slab. Our own classical correction turns the thin slab, with a hole in every cell, into a thick solid with one hole. It treats the hole as a charge in a layered dielectric (after Komsa and Pasquarello, Phys. Rev. Lett. 110, 095505, 2013), whose permittivity is the slab's own answer to a field in r²SCAN. With a hole the bands' fillings are held, with few or no empty bands, so VASP's warnings of too few bands and of their order are expected. The energy is minimised until a step gains under 3 meV, or for at most 16 steps (twice, if those still gain over 30), in PBEsol from the ground state's orbitals, and then in each other functional from the last one's. That aims at the state which grows out of the ground state, though where the hole pulls an empty level down, electrons can drift into it. Charges are Bader's, from critic2, and count the hole's own. They're only a rough guide to a shift, since a hole makes its atom's basin swell, and the border between two atoms of one element moves easily. So a species' gain of Bader electrons overstates what the hole draws from the slab, most of all where its atom is bonded to the surface. A bond here is a distance within about 0.4 Å of the sum of two covalent radii.", "scale": "The calculation gives only differences, so each functional is made to match one measured line of each element, which no shift depends on: Zr 3d5/2 at 178.8 eV from the Fermi level in zirconium (as given by the X-Ray Data Booklet), with HSE06 made to match r²SCAN on ZrCl4 gas instead; N 1s at 405.52 eV in NH3 gas (as given by Jana and Herbert, 2023); C 1s at 290.84 eV in CH4 gas (as given by Wang and Chong, 2025); Hf 4f7/2 at 14.2 eV from the Fermi level in hafnium (as given by the X-Ray Data Booklet), with HSE06 made to match r²SCAN on HfCl4 gas instead; O 1s at 539.9 eV in H2O gas (as given by Ozaki et al., 2016). ", "known_errors": "Our lab check was on OH, water and small molecules on oxides, half of them on TiO₂. r²SCAN missed 14 measured shifts between two lines of one element in one sample by 0.30 eV on average, or 11% of their mean size (HSE06 by 0.31 eV and PBEsol by 0.29 eV), and by 1.1 at most, and had the right sign in 14 of the 14 of 0.2 eV or more. It missed 4 distances between lines of unlike elements by 0.34 eV on average, or 0.16% (HSE06 by 0.26 eV and PBEsol by 0.53 eV), and by 0.5 at most. That met our own marks. It had no case like this one, with such a species on this sort of substrate, so these values' errors may be larger. A transition metal's own line in a compound is less sure: r²SCAN missed 6 measured shifts of Ti, Cr, Fe and Co between gases by 0.45 eV on average, or 18% (HSE06 by 0.30 eV). The scale of Zr and Hf is set in a metallic crystal, and carries over to other materials less well. On such scales r²SCAN's binding energies of gases were off from measurements by -0.1 to +0.1 eV for Sn, -1.2 to -0.3 eV for Ti, -1.1 to -0.3 eV for Cr, +0.3 to +0.4 eV for Fe and +0.2 to +0.9 eV for Co (at most 0.3%), and no other element was tested. A distance between such a line and another element's has that error too, and shifts between like compounds should be surer. On the molecules by which we chose the PAW files, r²SCAN's shifts differed on average from those of all-electron PySCF, whose whole core relaxes, by 0.05 eV for Zr (2%; 4 molecules; 0.05 eV in the final-state part alone), 0.04 eV for N (1%; 8 molecules; 0.02 eV in the final-state part alone), 0.05 eV for C (1%; 10 molecules; 0.03 eV in the final-state part alone), 0.04 eV for Hf (2%; 3 molecules; 0.25 eV in the final-state part alone) and 0.03 eV for O (2%; 8 molecules; 0.05 eV in the final-state part alone). In tests on a few insulators and semiconductors, a line moved by 0.03 eV on average and 0.16 at most with the holes twice as far apart, at the same coverage (21 holes, in PBEsol); by 0.03 eV on average and 0.10 at most with a thicker slab (9 holes, in PBEsol); by 0.01 eV on average and 0.08 at most with a finer k-mesh (15 holes, in PBEsol); by 0.03 eV on average and 0.13 at most with a cutoff of 600 eV and exact projectors (9 holes, in r²SCAN). Between our thin slabs of one compound, the distance of the substrate's own lines from each other varies by up to about 0.4 eV (0.7 in SrTiO₃). No shift of a surface species from a free molecule was checked against measurements, and such a one also has the error of the face's vacuum level. The lines are for this coverage, and include the field of the species in the other cells. In three PBEsol tests outside metals, a quarter of the coverage moved a line by 0.14 to 0.37 eV, or 14 to 27% of the species' change to the vacuum level. A line also depends on its structure: bonds 0.02 Å shorter moved one molecule's Hf 4f by 0.22 eV.", "substrate": {"about": "Its own lines are of a hole on one atom near the clean slab's middle, which is only 6 Å under its outermost atoms, moved by their initial-state shifts to the mean of that element's atoms there.", "binding_energy_eV": {"Hf 4f7/2": {"r²SCAN": 20.53, "HSE06": 20.5, "PBEsol": 20.19}, "O 1s": {"r²SCAN": 534.35, "HSE06": 534.35, "PBEsol": 534.51}}, "standard_deviation_of_those_atoms'_levels_in_r²SCAN_eV": {"Hf": 0.2, "O": 0.3}, "electronic_permittivity_in_the_slab's_middle_in_r²SCAN": 4.4, "change_of_the_vacuum_level_from_the_clean_face's_in_r²SCAN_eV": -0.56}, "lines": [{"line": "Zr 3d5/2", "atom": "Zr1", "which_is": "Zr in C8H25N4Zr, bonded to 4 N, and to 2 O of the surface", "atoms_like_it_with_itself": 1, "bond_lengths_ang": {"N": [2.1, 2.14, 2.25, 2.37], "surface O": [2.18, 2.21]}, "height_over_the_clean_face's_outermost_heavy_atom_ang": 0.4, "binding_energy_eV": {"r²SCAN": 185.84, "HSE06": 185.91, "PBEsol": 185.44}, "shifts": [{"from": "free Zr(NMe2)4's Zr bonded to 4 N", "eV": {"r²SCAN": 0.62, "HSE06": 0.69, "PBEsol": 0.51}, "initial-state_part_in_r²SCAN_eV": 1.5, "final-state_part_in_r²SCAN_eV": -0.88}], "in_r²SCAN": {"bader_charge_without_and_with_the_hole_e": [2.52, 2.44], "species'_gain_of_bader_electrons_with_the_hole": 0.26, "correction_for_the_hole's_images_already_included_eV": 3.07}}, {"line": "N 1s", "atom": "N2", "which_is": "N in C8H25N4Zr, bonded to 2 C and Zr, and to Hf of the surface", "atoms_like_it_with_itself": 1, "bond_lengths_ang": {"C": [1.46, 1.47], "Zr": [2.25], "surface Hf": [2.41]}, "height_over_the_clean_face's_outermost_heavy_atom_ang": -0.8, "binding_energy_eV": {"r²SCAN": 402.43, "HSE06": 402.55, "PBEsol": 402.55}, "shifts": [{"from": "free Zr(NMe2)4's N bonded to 2 C and Zr", "eV": {"r²SCAN": -0.41, "HSE06": -0.33, "PBEsol": -0.46}, "initial-state_part_in_r²SCAN_eV": 0.6, "final-state_part_in_r²SCAN_eV": -1.01}], "in_r²SCAN": {"bader_charge_without_and_with_the_hole_e": [-1.28, -1.2], "species'_gain_of_bader_electrons_with_the_hole": 0.17, "correction_for_the_hole's_images_already_included_eV": 2.92}}, {"line": "C 1s", "atom": "C3", "which_is": "C in C8H25N4Zr, bonded to 3 H and N", "atoms_like_it_with_itself": 8, "bond_lengths_ang": {"H": [1.09, 1.1, 1.1], "N": [1.45]}, "height_over_the_clean_face's_outermost_heavy_atom_ang": 2.9, "binding_energy_eV": {"r²SCAN": 290.4, "HSE06": 290.46, "PBEsol": 290.34}, "shifts": [{"from": "free Zr(NMe2)4's C bonded to 3 H and N (the mean of 8 such atoms, at 290.89 eV in r²SCAN, which lie from 290.81 to 290.98)", "eV": {"r²SCAN": -0.49, "HSE06": -0.46, "PBEsol": -0.53}, "initial-state_part_in_r²SCAN_eV": 0.36, "final-state_part_in_r²SCAN_eV": -0.85}], "in_r²SCAN": {"bader_charge_without_and_with_the_hole_e": [0.41, -0.74], "species'_gain_of_bader_electrons_with_the_hole": 0.12, "range_of_the_like_atoms'_initial-state_shifts_from_this_one_eV": [-0.26, 0.31], "correction_for_the_hole's_images_already_included_eV": 3.3}}, {"line": "N 1s", "atom": "N4", "which_is": "N in C8H25N4Zr, bonded to 2 C and Zr", "atoms_like_it_with_itself": 2, "bond_lengths_ang": {"C": [1.45, 1.45], "Zr": [2.1]}, "height_over_the_clean_face's_outermost_heavy_atom_ang": 2.3, "binding_energy_eV": {"r²SCAN": 402.41, "HSE06": 402.48, "PBEsol": 402.55}, "shifts": [{"from": "free Zr(NMe2)4's N bonded to 2 C and Zr", "eV": {"r²SCAN": -0.43, "HSE06": -0.4, "PBEsol": -0.46}, "initial-state_part_in_r²SCAN_eV": 0.45, "final-state_part_in_r²SCAN_eV": -0.88}], "in_r²SCAN": {"bader_charge_without_and_with_the_hole_e": [-1.29, -1.21], "species'_gain_of_bader_electrons_with_the_hole": 0.16, "range_of_the_like_atoms'_initial-state_shifts_from_this_one_eV": [0.0, 0.08], "correction_for_the_hole's_images_already_included_eV": 3.21}}, {"line": "N 1s", "atom": "N5", "which_is": "N in C8H25N4Zr, bonded to H, 2 C and Zr", "atoms_like_it_with_itself": 1, "bond_lengths_ang": {"H": [1.04], "C": [1.47, 1.47], "Zr": [2.37]}, "hydrogen_bonds": ["donated to O, 1.72 Å from the H"], "height_over_the_clean_face's_outermost_heavy_atom_ang": 0.8, "binding_energy_eV": {"r²SCAN": 404.27, "HSE06": 404.4, "PBEsol": 404.31}, "shifts": [{"from": "free Zr(NMe2)4's N bonded to 2 C and Zr", "eV": {"r²SCAN": 1.43, "HSE06": 1.52, "PBEsol": 1.3}, "initial-state_part_in_r²SCAN_eV": 1.82, "final-state_part_in_r²SCAN_eV": -0.39}], "in_r²SCAN": {"bader_charge_without_and_with_the_hole_e": [-1.25, -1.22], "species'_gain_of_bader_electrons_with_the_hole": 0.13, "correction_for_the_hole's_images_already_included_eV": 3.06}}, {"line": "Hf 4f7/2", "atom": "Hf6", "which_is": "surface Hf bonded to 6 O, and to N of the species", "atoms_like_it_with_itself": 1, "bond_lengths_ang": {"O": [2.05, 2.09, 2.12, 2.14, 2.21, 2.24], "species N": [2.41]}, "height_over_the_clean_face's_outermost_heavy_atom_ang": -3.0, "binding_energy_eV": {"r²SCAN": 20.89, "HSE06": 20.91, "PBEsol": 20.49}, "shifts": [{"from": "the substrate's own line", "eV": {"r²SCAN": 0.36, "HSE06": 0.41, "PBEsol": 0.3}, "initial-state_part_in_r²SCAN_eV": 0.39, "final-state_part_in_r²SCAN_eV": -0.03}], "in_r²SCAN": {"bader_charge_without_and_with_the_hole_e": [2.65, 2.78], "correction_for_the_hole's_images_already_included_eV": 2.7}}, {"line": "O 1s", "atom": "O7", "which_is": "surface O bonded to H and Hf, and to Zr of the species", "atoms_like_it_with_itself": 2, "bond_lengths_ang": {"H": [0.97], "Hf": [2.18], "species Zr": [2.21]}, "height_over_the_clean_face's_outermost_heavy_atom_ang": 0.0, "binding_energy_eV": {"r²SCAN": 536.26, "HSE06": 536.29, "PBEsol": 536.22}, "shifts": [{"from": "the substrate's own line", "eV": {"r²SCAN": 1.91, "HSE06": 1.94, "PBEsol": 1.71}, "initial-state_part_in_r²SCAN_eV": 0.95, "final-state_part_in_r²SCAN_eV": 0.96}], "in_r²SCAN": {"bader_charge_without_and_with_the_hole_e": [-1.34, -0.82], "range_of_the_like_atoms'_initial-state_shifts_from_this_one_eV": [0.0, 0.11], "correction_for_the_hole's_images_already_included_eV": 2.94}}, {"line": "O 1s", "atom": "O8", "which_is": "surface O bonded to 2 Hf", "atoms_like_it_with_itself": 1, "bond_lengths_ang": {"Hf": [2.0, 2.02]}, "hydrogen_bonds": ["accepted from N, 1.72 Å from the H"], "height_over_the_clean_face's_outermost_heavy_atom_ang": -1.4, "binding_energy_eV": {"r²SCAN": 534.21, "HSE06": 534.2, "PBEsol": 534.35}, "shifts": [{"from": "the substrate's own line", "eV": {"r²SCAN": -0.13, "HSE06": -0.15, "PBEsol": -0.16}, "initial-state_part_in_r²SCAN_eV": -0.17, "final-state_part_in_r²SCAN_eV": 0.04}], "in_r²SCAN": {"bader_charge_without_and_with_the_hole_e": [-1.26, -0.76], "correction_for_the_hole's_images_already_included_eV": 2.77}}], "agreement_of_the_functionals": {"shifts_whose_sign_they_agree_on": 8, "shifts_whose_sign_they_disagree_on": 0, "their_mean_span": "0.13 eV, or 18% of the shifts' mean size"}, "clean_face's_top_atoms'_binding_energies_in_r²SCAN_eV": ["O bonded to H and 2 Hf, 2.6 Å deep: 535.39", "O bonded to H and 2 Hf, 1.3 Å deep: 536.52", "Hf bonded to 6 O, 3.3 Å deep: 20.79", "O bonded to H and Hf, 1.5 Å deep: 535.20", "Hf bonded to 7 O, 3.3 Å deep: 20.74", "O bonded to 3 Hf, 3.4 Å deep: 534.43", "O bonded to 4 Hf, 3.5 Å deep: 533.94", "O bonded to 4 Hf, 3.2 Å deep: 534.44"], "structure": {"about": "In Å, with z along the outward normal. The atoms with lines are numbered, and the rest of the species and the slab's nearest atoms follow.", "cell_ang": [[11.045, 0.0, 0.0], [-0.301, 10.819, 0.0], [0.0, 0.0, 27.0]], "atoms": ["Zr1 0.00 0.00 0.00", "N2 1.49 -1.25 -1.13", "C3 -0.02 -1.91 2.56", "N4 0.50 -0.73 1.90", "N5 -2.26 0.59 0.42", "Hf6 1.02 -0.52 -3.38", "O7 -1.27 -1.78 -0.33", "O8 -3.42 -0.71 -1.71", "H -2.72 0.11 -0.38", "C 0.41 2.66 1.63", "N 0.75 1.96 0.40", "C 1.91 2.60 -0.21", "H 1.29 2.80 2.28", "H 0.01 3.67 1.43", "H -0.33 2.10 2.20", "H 1.77 3.69 -0.32", "H 2.10 2.19 -1.21", "H 2.82 2.46 0.38", "C 1.56 -0.18 2.72", "H -0.42 -1.67 3.56", "H -0.83 -2.37 1.99", "H 0.76 -2.67 2.72", "H 2.05 0.66 2.22", "H 2.34 -0.93 2.94", "H 1.18 0.18 3.69", "C -2.63 2.01 0.31", "C -2.83 0.01 1.64", "H -2.25 2.42 -0.62", "H -2.23 2.57 1.16", "H -3.72 2.12 0.30", "H -2.66 -1.07 1.64", "H -2.35 0.44 2.52", "H -3.90 0.20 1.70", "C 2.74 -0.77 -0.52", "C 1.52 -2.71 -0.99", "H 2.80 0.32 -0.52", "H 2.84 -1.12 0.51", "H 3.62 -1.11 -1.09", "H 1.48 -3.01 0.07", "H 0.70 -3.18 -1.53", "H 2.45 -3.12 -1.40", "H -0.73 -2.57 -0.19", "Hf -2.34 -2.34 -2.14", "Hf -4.46 -0.35 -3.40", "O 3.06 -0.30 -3.28", "O 0.36 -0.31 -5.35", "O -0.59 -1.87 -3.04", "O -0.22 0.62 -2.07", "O 1.87 -2.45 -4.05", "H -0.14 3.13 -1.28", "O 1.49 1.59 -3.95", "O -3.40 3.68 -2.16", "H -0.65 -2.29 -3.98", "H -4.10 3.88 -1.53", "O -1.56 -4.35 -1.22", "O -3.23 -1.94 -3.95", "H -0.52 1.48 -2.40", "O -0.22 3.66 -2.09", "H -4.77 -3.00 -1.34", "O 3.18 3.37 -3.45", "O -5.68 -2.12 -3.03", "H -2.18 -4.51 -0.50", "O -4.07 -3.59 -1.66", "O -0.18 5.57 -3.77", "Hf 1.17 3.81 -3.69"]}, "run_times": ["the ground state of a slab in VASP, in PBEsol and then r²SCAN and then HSE06, with its answer to a field (142 atoms): 2,223 s on 16 vCPUs (Intel Xeon).", "a core hole of a slab in VASP, in PBEsol and then r²SCAN and then HSE06, 8 runs (142 atoms): 1,290 to 3,102 s each on 16 vCPUs (AMD EPYC, Intel Xeon)."]}